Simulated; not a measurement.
{"material": "amorphous HfAl₂O₅", "defect": "Ce in place of Al", "method": "These results are calculated by density functional theory, in the hybrid HSE06 unless a key names another functional. The film is modelled by 6 periodic cells, with no surface, which were chosen from 8 for a low energy and a wide gap. First the learned potential PET-MAD-S 1.6 quenched them from the melt at about 70 K/ps, with springs to keep hot anions from pairing. r²SCAN then aged each by keeping whichever of over 100 local disturbances lowered it, and r²SCAN+rVV10 relaxed it to zero stress. Plain r²SCAN then relaxed its atoms once more. Each site is a random Al atom of a cell. The film only relaxes about the defect, and isn't melted or annealed with it, so an impurity that was there during growth may be bonded otherwise. Our plane-wave PAW DFT code relaxed each charge at fixed volume and spin, first in r²SCAN (500 eV) from distorted starts and from the neighbouring charges' structures, and then in HSE06 (450 eV) from the best of those, at the k-point (¼, ¼, ¼), with Γ too for the band edges. Spin–orbit coupling and zero-point motion are left out. Charged cells have Kumagai and Oba's correction, and vertical levels that of Gake et al., both in our own code, with the film's dielectric constants from perturbation theory in r²SCAN, at Γ in one to three of its cells.", "known_error": "In our tests, mostly on vacancies, H and main-group guests in oxides and nitrides, a site's thermodynamic level in HSE06 moved by 0.05 eV in VASP at the same structures (root mean square), by 0.2 in a cell four times as large, and by 0.2 with 60% more starts, which moved a mean of six sites by 0.1. Most hardly moved, and a few by 1 eV or more. Those starts moved HSE06's vertical levels by 0.4 eV, and formation energies in both HSE06 and r²SCAN by 0.2, apart from two sites in Si₃N₄. Where we compared them, HSE06's gaps of such cells lay from about 1.5 eV under measured ones (SiO₂ and AlN) to about 1 over (Nb₂O₅), so whether a level near an edge is in a real film's gap isn't settled.", "check_against_measurements": "In HSE06, eleven vertical levels in amorphous oxides were 0.9 eV from measured absorption, photoemission and detrapping energies (root mean square), which misses our bar of 0.6, though an absorption also has the attraction that these leave out. The error in a change was 1.2 eV, against 2.1 for predicting none. HSE06's thermodynamic levels in two silicate glasses failed against redox potentials in melts: under 80% of pairs were in order, and changes were worse than predicting none. A melt compensates each charge and these cells don't, and the errors follow the defect's charge, by about 1 eV for each unit.", "definitions": "A level is the Fermi level at which two relaxed charges are equal in energy, whatever barrier lies between them. A vertical level keeps the atoms of its first charge, and has no attraction between electron and hole. Each method's edges are its own highest filled and lowest empty levels of the same cell with nothing added. They can be tail states, and they and the film's own traps can lie on the miscoordinated atoms that a fast quench leaves. U is the level at which a charge gains an electron less that at which it loses one. It is given only at sites where every carrier is on or beside the defect, and the spin on the Ce changes in both steps with no bond between anions made or broken, so its mean needn't be the difference of the mean levels. A carrier counts as spread if under about half of it lies in a sphere of 15 atoms' volume. So small a cell can't hold a shallow, hydrogen-like state. A state with no unpaired electron is spin-restricted. Each method has its own state of each charge, which is the lowest that it found, except that one with a spread carrier has to be 0.7 eV lower to count, and one with a carrier trapped elsewhere 0.5 eV. Charges that weren't tried can be lower, as the film itself can trap further carriers. A bond is any contact within 0.45 Å of the covalent radii's sum that no third atom bridges at over 80°. Formation energies have the Fermi level at the method's own valence edge, and exchange atoms with fcc Ce and fcc Al. They leave out what the glass itself gained, where undoing the defect shows a gain. If the Ce held all the change, its formal valence would be the charge plus 3. An atom's spin or share is that in its Voronoi cell.", "charges_tried": ["+1", "0", "−1"], "site": "1 of 6", "place_angstrom": [4.56, 9.72, 5.93], "bonds_of_the_Al_that_was_there_in_r2scan": "O at 1.84, O at 1.86, O at 1.91, O at 1.95, O at 2.00, O at 2.11 Å", "the_host_cells_atoms_by_number_of_bonds_in_r2scan": {"Al": {"4": 7, "5": 19, "6": 2}, "Hf": {"5": 1, "6": 4, "7": 8, "8": 1}, "O": {"2": 2, "3": 48, "4": 20}}, "structure_before_relaxing_made_from_the_r2scan_host": {"lattice_angstrom": [[10.701, 0.429, -0.087], [0.432, 10.55, 0.058], [-0.091, 0.06, 11.03]], "positions_angstrom": {"Al1": [8.18, 1.33, 3.96], "Al2": [1.84, 8.14, 5.42], "Al3": [6.03, 7.65, 1.26], "Al4": [7.5, 6.1, 3.25], "Al5": [4.05, 1.26, 1.24], "Al6": [1.04, 1.0, 4.58], "Al7": [5.02, 3.07, 10.17], "Al8": [5.67, 1.06, 7.17], "Al9": [3.54, 5.79, 11.49], "Al10": [9.41, 4.62, 0.32], "Al11": [4.93, 4.91, 3.36], "Al12": [7.87, 7.43, 9.69], "Al13": [9.04, 1.75, 6.68], "Al14": [6.92, 3.25, 7.72], "Al15": [5.75, 8.58, 8.24], "Al16": [3.57, 0.97, 8.9], "Al17": [7.53, 7.32, 6.59], "Al18": [1.52, 2.68, 6.97], "Al19": [3.55, 9.8, 3.42], "Al20": [8.38, 9.15, 2.15], "Al21": [6.75, 5.09, 10.49], "Al22": [5.56, 7.41, 4.66], "Al23": [1.27, 4.99, 5.55], "Al24": [7.17, 3.0, 2.05], "Al25": [10.53, 2.21, 2.16], "Al26": [9.54, 9.46, 4.95], "Al27": [5.02, 1.67, 4.08], "Hf28": [1.59, 10.29, 7.63], "Hf29": [3.28, 8.94, -0.15], "Hf30": [6.68, 10.73, 10.71], "Hf31": [8.6, 4.65, 5.59], "Hf32": [10.26, 10.85, 10.45], "Hf33": [10.01, 4.77, 8.39], "Hf34": [0.98, 8.99, 2.26], "Hf35": [10.34, 6.63, 2.71], "Hf36": [1.98, 3.88, 2.41], "Hf37": [4.54, 4.37, 6.23], "Hf38": [2.85, 7.07, 8.22], "Hf39": [10.35, 7.93, 7.48], "Hf40": [1.39, 2.87, 10.62], "Hf41": [0.49, 6.99, 10.68], "O42": [7.77, 4.12, 0.75], "O43": [2.21, -0.12, 9.38], "O44": [5.91, 6.91, 2.87], "O45": [2.28, 8.47, 3.8], "O46": [3.92, 5.57, 7.66], "O47": [8.78, 2.19, 2.43], "O48": [4.36, 7.45, 0.81], "O49": [1.09, 3.23, 8.57], "O50": [11.25, 6.41, 8.71], "O51": [6.91, 9.18, 9.52], "O52": [6.84, 9.27, 1.28], "O53": [7.34, 1.5, 7.35], "O54": [7.25, 6.62, 4.98], "O55": [9.96, 6.26, 0.68], "O56": [0.4, 1.39, 6.24], "O57": [4.9, 4.82, 10.82], "O58": [1.22, 8.4, 8.51], "O59": [2.63, 2.28, 1.32], "O60": [0.47, 9.01, 6.15], "O61": [5.11, 2.75, 7.21], "O62": [5.61, 2.14, 0.77], "O63": [2.95, 10.68, 4.95], "O64": [8.56, 2.8, 5.08], "O65": [6.7, 4.52, 6.45], "O66": [4.15, 0.7, 2.89], "O67": [4.6, 5.9, 4.83], "O68": [1.1, 2.42, 3.57], "O69": [1.18, 7.02, 1.69], "O70": [2.02, 4.62, 0.33], "O71": [8.42, 10.05, 3.61], "O72": [3.07, 8.68, 6.64], "O73": [6.48, 3.74, 9.33], "O74": [4.26, 8.16, 9.1], "O75": [5.04, 10.22, 7.71], "O76": [9.79, 9.53, 1.17], "O77": [8.03, 0.95, 10.65], "O78": [5.19, 0.65, 5.5], "O79": [3.66, 5.06, 2.17], "O80": [6.91, 6.78, 0.01], "O81": [4.58, 10.53, 11.15], "O82": [8.78, 3.42, 7.53], "O83": [1.17, 5.21, 3.82], "O84": [10.11, 3.74, 10.13], "O85": [3.32, 2.5, 9.88], "O86": [9.06, 6.25, 7.04], "O87": [5.36, 1.34, 9.22], "O88": [10.69, 4.52, 6.23], "O89": [0.11, 0.19, 3.27], "O90": [10.96, 1.52, 0.46], "O91": [6.58, 1.87, 3.36], "O92": [1.4, 6.61, 6.29], "O93": [8.47, 5.59, 9.7], "O94": [8.94, 0.54, 5.42], "O95": [8.76, 8.59, 6.32], "O96": [2.52, 6.86, 10.29], "O97": [2.85, 9.69, 1.76], "O98": [2.57, 1.3, 7.43], "O99": [10.47, 8.35, 3.78], "O100": [6.9, 7.16, 8.23], "O101": [4.43, 3.36, 4.22], "O102": [6.62, 4.52, 2.99], "O103": [9.51, 8.24, 9.44], "O104": [2.5, 3.84, 6.05], "O105": [8.4, 7.4, 2.43], "O106": [5.84, 8.25, 6.37], "O107": [10.1, 0.73, 8.36], "O108": [1.08, 8.97, 11.05], "O109": [10.76, 3.94, 1.51], "O110": [9.09, 5.32, 3.73], "O111": [4.79, 8.92, 4.29], "Ce112": [4.56, 9.72, 5.93]}}, "gap_in_hse06_ev": 5.98, "gap_in_r2scan_ev": 4.72, "levels": [{"charges": "+1/0", "above_valence_edge_in_hse06_ev": 3.43, "below_conduction_edge_in_hse06_ev": 2.55, "above_valence_edge_in_r2scan_ev": 2.93}, {"charges": "0/−1", "above_valence_edge_in_hse06_ev": 5.25, "below_conduction_edge_in_hse06_ev": 0.73, "above_valence_edge_in_r2scan_ev": 4.22, "notes_on_hse06": ["Here a carrier lies mainly on the film's atoms beyond the defect's first neighbours at charge −1, in a trap that the film has anyway or that the defect made."]}], "vertical_levels": [{"from_charge": "+1", "to_charge": "0", "above_valence_edge_in_hse06_ev": 4.67, "below_conduction_edge_in_hse06_ev": 1.31}, {"from_charge": "0", "to_charge": "+1", "above_valence_edge_in_hse06_ev": 2.2, "below_conduction_edge_in_hse06_ev": 3.78}], "gained_by_the_glass_itself_in_r2scan_ev": 0.03, "states_in_hse06": [{"charge": "+1", "unpaired_electrons": 0, "lowest_of_the_charges_tried_at_fermi_levels": "below 3.43 eV", "formation_energy_in_r2scan_ev": -2.19, "correction_included_in_hse06_ev": 0.43, "bonds_of_the_added_Ce": "O at 2.10, O at 2.16, O at 2.23, O at 2.24, O at 2.25, O at 2.30, O at 2.68 Å", "unpaired_electrons_tried_in_either_method": [0], "starts": {"HSE06": 1, "r²SCAN": 8}, "largest_force_ev_per_angstrom": 0.018, "relaxed_positions_of_atoms_that_moved_over_0.15_angstrom": {"Al1": [8.08, 1.42, 4.08], "Al2": [1.42, 8.07, 5.26], "Al6": [1.18, 1.07, 4.51], "Al8": [5.62, 1.23, 7.26], "Al11": [4.91, 4.81, 3.15], "Al12": [7.87, 7.34, 9.82], "Al13": [8.92, 1.6, 7.07], "Al14": [6.98, 3.41, 7.73], "Al15": [5.8, 8.55, 8.5], "Al16": [3.46, 0.95, 9.24], "Al17": [7.35, 7.03, 6.62], "Al18": [1.99, 2.48, 7.03], "Al19": [3.64, 9.72, 3.24], "Al20": [8.35, 9.25, 2.26], "Al22": [5.6, 7.22, 4.49], "Al24": [7.4, 3.1, 2.21], "Al26": [9.39, 9.55, 5.15], "Al27": [4.96, 1.69, 3.83], "Hf29": [3.15, 8.92, -0.23], "Hf33": [10.13, 4.72, 8.25], "Hf36": [2.17, 3.87, 2.41], "Hf37": [4.65, 4.7, 6.44], "Hf38": [2.61, 7.13, 8.1], "Hf39": [10.11, 7.94, 7.57], "O43": [1.86, 0.1, 9.5], "O44": [5.99, 6.88, 2.75], "O46": [3.9, 5.7, 7.87], "O47": [8.91, 2.25, 2.64], "O48": [4.42, 7.55, 0.61], "O49": [1.17, 3.09, 8.44], "O51": [6.78, 9.03, 9.89], "O53": [7.27, 1.61, 7.56], "O54": [7.34, 6.5, 4.86], "O56": [0.83, 1.31, 6.24], "O58": [1.05, 8.44, 8.61], "O60": [0.21, 8.97, 6.3], "O61": [5.19, 2.99, 7.21], "O62": [5.48, 2.03, 0.57], "O63": [3.16, 10.84, 4.62], "O64": [7.98, 2.96, 5.02], "O65": [6.75, 4.92, 6.71], "O66": [4.3, 0.53, 2.66], "O67": [4.65, 5.69, 4.67], "O71": [8.42, 10.11, 3.77], "O72": [2.64, 8.74, 6.63], "O74": [4.06, 8.5, 8.86], "O75": [5.93, 9.99, 7.5], "O76": [9.76, 9.7, 1.3], "O78": [5.22, 1.04, 5.46], "O79": [3.65, 5.29, 2.06], "O80": [6.99, 6.67, 0.15], "O81": [4.4, 10.59, 10.91], "O87": [5.24, 1.27, 9.11], "O88": [10.63, 4.56, 6.08], "O91": [6.57, 1.85, 3.15], "O94": [8.95, 0.74, 5.55], "O95": [8.53, 8.53, 6.38], "O98": [2.99, 1.0, 7.48], "O99": [10.59, 8.34, 3.98], "O101": [4.09, 3.23, 3.5], "O104": [2.67, 3.84, 6.1], "O105": [8.52, 7.51, 2.53], "O106": [5.63, 7.69, 6.25], "O107": [9.95, 0.75, 8.33], "O109": [10.88, 3.91, 1.41], "O110": [9.13, 5.24, 3.56], "O111": [4.92, 8.8, 4.03]}}, {"charge": "0", "unpaired_electrons": 1, "carriers": "on or beside the defect", "lowest_of_the_charges_tried_at_fermi_levels": "above 3.43 eV and below 5.25 eV", "formation_energy_in_r2scan_ev": 0.74, "bonds_of_the_added_Ce": "O at 2.20, O at 2.27, O at 2.31, O at 2.35, O at 2.37, O at 2.40, O at 2.73 Å", "atoms_with_most_spin": [{"atom": "Ce112", "spin": 0.98}], "other_minima": [{"uncorrected_energy_over_this_in_hse06_ev": 0.23, "unpaired_electrons": 1}], "unpaired_electrons_tried_in_either_method": [1], "starts": {"HSE06": 2, "r²SCAN": 13}, "largest_force_ev_per_angstrom": 0.017, "relaxed_positions_of_atoms_that_moved_over_0.15_angstrom": {"Al1": [8.04, 1.43, 4.09], "Al2": [1.39, 8.09, 5.28], "Al4": [7.58, 6.05, 3.1], "Al6": [1.23, 1.09, 4.47], "Al8": [5.64, 1.23, 7.24], "Al11": [4.92, 4.77, 3.12], "Al12": [7.86, 7.35, 9.83], "Al13": [8.91, 1.61, 7.07], "Al14": [6.99, 3.42, 7.73], "Al15": [5.82, 8.57, 8.5], "Al16": [3.47, 0.96, 9.23], "Al17": [7.32, 6.97, 6.62], "Al18": [2.01, 2.48, 7.01], "Al19": [3.69, 9.74, 3.22], "Al20": [8.35, 9.23, 2.27], "Al22": [5.58, 7.18, 4.46], "Al24": [7.35, 3.04, 2.14], "Al26": [9.35, 9.55, 5.17], "Al27": [4.91, 1.64, 3.84], "Hf33": [10.15, 4.73, 8.24], "Hf36": [2.18, 3.86, 2.4], "Hf37": [4.67, 4.74, 6.47], "Hf38": [2.59, 7.15, 8.1], "Hf39": [10.06, 7.96, 7.59], "O42": [7.9, 4.01, 0.75], "O43": [1.86, 0.11, 9.51], "O44": [6.0, 6.81, 2.72], "O45": [2.29, 8.65, 3.91], "O46": [3.85, 5.7, 7.9], "O47": [8.87, 2.23, 2.62], "O48": [4.43, 7.55, 0.6], "O49": [1.18, 3.1, 8.42], "O51": [6.77, 9.0, 9.93], "O53": [7.28, 1.64, 7.58], "O54": [7.37, 6.45, 4.84], "O56": [0.86, 1.29, 6.21], "O58": [1.01, 8.45, 8.64], "O60": [0.16, 8.96, 6.32], "O61": [5.2, 3.02, 7.23], "O62": [5.52, 2.06, 0.57], "O63": [3.25, 10.99, 4.48], "O64": [7.99, 2.97, 5.02], "O65": [6.78, 4.94, 6.73], "O66": [4.39, 0.49, 2.58], "O67": [4.65, 5.63, 4.65], "O71": [8.41, 10.11, 3.77], "O72": [2.55, 8.74, 6.66], "O74": [4.06, 8.5, 8.86], "O75": [6.01, 10.01, 7.56], "O76": [9.77, 9.68, 1.31], "O78": [5.29, 1.1, 5.46], "O79": [3.66, 5.29, 2.05], "O80": [7.0, 6.65, 0.17], "O81": [4.41, 10.61, 10.9], "O87": [5.25, 1.32, 9.13], "O88": [10.66, 4.56, 6.07], "O91": [6.53, 1.84, 3.16], "O94": [8.92, 0.74, 5.56], "O95": [8.49, 8.5, 6.37], "O98": [2.98, 1.03, 7.5], "O99": [10.59, 8.34, 3.98], "O101": [4.07, 3.2, 3.42], "O104": [2.69, 3.84, 6.08], "O105": [8.52, 7.49, 2.53], "O106": [5.61, 7.54, 6.24], "O107": [9.94, 0.77, 8.33], "O109": [10.87, 3.91, 1.38], "O110": [9.16, 5.21, 3.53], "O111": [4.92, 8.72, 3.93]}}, {"charge": "−1", "unpaired_electrons": 2, "carriers": "some trapped elsewhere in the film", "lowest_of_the_charges_tried_at_fermi_levels": "above 5.25 eV", "formation_energy_in_r2scan_ev": 4.96, "correction_included_in_hse06_ev": -0.1, "bonds_of_the_added_Ce": "O at 2.22, O at 2.28, O at 2.30, O at 2.31, O at 2.31, O at 2.35, O at 2.72 Å", "atoms_with_most_spin": [{"atom": "Ce112", "spin": 0.97}, {"atom": "Hf36", "spin": 0.43, "from_the_added_atom_angstrom": 6.5, "bonds": "O at 2.07, O at 2.08, O at 2.11, O at 2.17, O at 2.17, O at 2.31 Å"}, {"atom": "Hf35", "spin": 0.26, "from_the_added_atom_angstrom": 6.7, "bonds": "O at 2.04, O at 2.05, O at 2.12, O at 2.12, O at 2.14, O at 2.18 Å"}], "other_minima": [{"uncorrected_energy_over_this_in_hse06_ev": 0.28, "unpaired_electrons": 2}], "unpaired_electrons_tried_in_either_method": [2], "starts": {"HSE06": 3, "r²SCAN": 17}, "largest_force_ev_per_angstrom": 0.02, "relaxed_positions_of_atoms_that_moved_over_0.15_angstrom": {"Al1": [8.07, 1.4, 4.05], "Al2": [1.4, 8.09, 5.28], "Al4": [7.59, 6.08, 3.11], "Al5": [3.93, 1.37, 1.14], "Al6": [1.13, 1.14, 4.5], "Al8": [5.67, 1.2, 7.29], "Al11": [4.93, 4.88, 3.21], "Al12": [7.88, 7.35, 9.82], "Al13": [8.92, 1.59, 7.08], "Al14": [6.93, 3.41, 7.71], "Al15": [5.83, 8.56, 8.51], "Al16": [3.44, 0.95, 9.25], "Al17": [7.37, 7.08, 6.6], "Al18": [1.9, 2.45, 7.05], "Al19": [3.65, 9.84, 3.27], "Al22": [5.62, 7.33, 4.46], "Al24": [7.37, 3.08, 2.16], "Al26": [9.41, 9.55, 5.15], "Hf33": [10.07, 4.71, 8.25], "Hf36": [1.83, 4.06, 2.4], "Hf37": [4.59, 4.49, 6.15], "Hf38": [2.67, 7.1, 8.11], "Hf39": [10.16, 7.91, 7.56], "O43": [1.89, 0.02, 9.5], "O44": [6.0, 6.86, 2.73], "O45": [2.31, 8.62, 3.9], "O46": [3.81, 5.69, 7.51], "O47": [8.87, 2.21, 2.57], "O49": [1.12, 3.09, 8.46], "O51": [6.77, 9.0, 9.95], "O52": [6.8, 9.37, 1.41], "O53": [7.3, 1.62, 7.63], "O54": [7.39, 6.49, 4.84], "O56": [0.74, 1.3, 6.25], "O58": [1.05, 8.4, 8.63], "O59": [2.49, 2.32, 1.29], "O60": [0.21, 9.02, 6.31], "O61": [5.16, 2.94, 7.24], "O62": [5.47, 2.09, 0.57], "O63": [3.11, 10.97, 4.61], "O64": [7.99, 2.96, 4.94], "O65": [6.7, 4.84, 6.61], "O66": [4.25, 0.73, 2.7], "O67": [4.61, 5.88, 4.64], "O68": [0.96, 2.59, 3.56], "O70": [1.92, 4.75, 0.2], "O71": [8.43, 10.1, 3.75], "O72": [2.59, 8.67, 6.66], "O74": [4.1, 8.43, 8.89], "O75": [5.96, 10.03, 7.65], "O76": [9.78, 9.65, 1.31], "O78": [5.41, 1.02, 5.49], "O80": [6.96, 6.66, 0.14], "O81": [4.38, 10.63, 10.96], "O83": [1.31, 5.34, 3.96], "O84": [10.06, 3.68, 9.97], "O87": [5.21, 1.33, 9.17], "O88": [10.58, 4.54, 6.11], "O91": [6.57, 1.81, 3.09], "O92": [1.23, 6.59, 6.36], "O94": [8.91, 0.74, 5.55], "O95": [8.58, 8.52, 6.37], "O98": [2.91, 1.02, 7.51], "O99": [10.6, 8.38, 4.0], "O105": [8.51, 7.49, 2.49], "O106": [5.76, 7.76, 6.2], "O107": [9.95, 0.73, 8.33], "O109": [10.76, 3.79, 1.27], "O110": [9.15, 5.22, 3.54], "O111": [4.95, 8.86, 3.9]}}]}